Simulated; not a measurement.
{"material": "amorphous B₃₇Si₃₂Y₃₁ oxynitride with 50% N", "nominal_atomic_percent": {"B": 15.89, "N": 28.52, "O": 28.52, "Si": 13.75, "Y": 13.32}, "how_its_cells_were_made": "The learned potential PET-MAD-S 1.6 cooled 6 melts of about 100 atoms (starting temperature 3900 to 4500 K) at 110 to 120 K/ps, with its pressure corrected to DFT's, to 45% of their starting temperature, and then to 300 K in a few ps. VASP, in r²SCAN+rVV10 without spin, then relaxed each glass's atoms and volume at 0 K. Springs kept the hot anions from pairing. So fast a quench leaves more disorder than a real glass has, and the composition may really crystallise or unmix.", "caution": "Some of these results are doubtful; see the notes after them.", "cell": "Number 1 of 6. One cell's values scatter about the glass's.", "atoms_in_the_cell": {"B": 16, "N": 29, "O": 28, "Si": 14, "Y": 13}, "structure": {"method": "A learned potential's quench, last relaxed in r²SCAN+rVV10 by our DFT code.", "cubic_cell_side_angstrom": 10.738, "positions_angstrom": {"B": [[2.65, 4.12, 6.01], [3.99, 1.29, 9.12], [7.48, 4.48, 7.49], [2.45, 3.34, 3.61], [6.24, 9.31, 0.64], [0.41, 2.82, 10.55], [5.01, 8.14, 6.65], [9.39, 4.33, 0.45], [3.2, 5.08, 7.84], [5.08, 3.73, 5.18], [5.18, 2.66, 0.19], [10.7, 5.81, 2.03], [3.88, 2.29, 6.86], [8.06, 8.07, 10.63], [5.8, 0.29, 10.36], [2.04, 9.65, 1.69]], "N": [[2.09, 4.65, 7.29], [5.05, 2.72, 1.57], [5.68, 3.72, 10.1], [2.07, 4.25, 4.74], [4.05, 7.3, 5.97], [7.67, 7.22, 9.56], [7.05, 8.14, 1.01], [6.6, 3.5, 7.56], [7.56, 2.11, 2.59], [10.64, 1.26, 5.81], [5.26, 9.42, 10.21], [10.53, 6.7, 8.72], [3.96, 3.5, 6.07], [1.17, 1.79, 0.07], [10.23, 3.75, 10.16], [4.03, 2.45, 8.26], [8.46, 5.34, 7.64], [5.67, 5.07, 5.25], [2.56, 3.88, 2.32], [5.44, 2.62, 4.32], [6.5, 10.69, 0.93], [2.7, 1.83, 3.75], [8.84, 8.16, 7.23], [4.65, 1.36, 10.39], [4.52, 5.3, 8.05], [9.39, 2.26, 7.77], [3.79, 1.07, 6.16], [3.38, 0.03, 8.74], [5.08, 9.49, 6.93]], "O": [[8.08, 4.52, 0.2], [10.63, 10.39, 8.25], [8.31, 2.55, 5.11], [1.27, 5.91, 1.23], [5.71, 7.18, 3.38], [2.35, 9.62, 6.32], [7.74, 9.14, 4.75], [4.03, 5.96, 1.05], [9.93, 4.55, 1.72], [2.28, 9.52, 3.03], [2.65, 6.46, 3.34], [2.41, 8.41, 9.66], [8.47, 10.64, 6.66], [8.82, 1.23, 0.33], [6.58, 4.64, 2.8], [9.21, 8.87, 10.62], [6.11, 7.28, 7.09], [1.14, 6.76, 5.63], [8.57, 10.47, 2.65], [4.93, 10.7, 4.01], [10.19, 4.08, 5.74], [9.93, 6.95, 1.69], [6.74, 0.59, 9.26], [10.37, 9.24, 5.31], [0.15, 5.65, 3.46], [3.07, 10.09, 0.85], [0.8, 9.47, 1.16], [8.04, 6.22, 4.07]], "Si": [[5.2, 3.7, 8.5], [7.87, 0.77, 1.59], [9.62, 2.61, 6.06], [6.45, 5.88, 3.93], [8.86, 9.14, 5.92], [8.84, 6.88, 8.32], [1.48, 5.83, 4.4], [2.76, 5.49, 1.91], [3.63, 10.35, 7.07], [5.09, 6.08, 6.53], [9.89, 0.68, 7.25], [4.18, 1.35, 4.47], [3.53, 9.54, 10.01], [6.14, 2.99, 2.74]], "Y": [[1.3, 0.04, 4.75], [10.49, 0.02, 10.43], [7.29, 0.66, 4.45], [9.02, 4.26, 3.77], [0.67, 8.19, 7.13], [10.62, 4.56, 7.97], [7.89, 2.61, 9.5], [0.5, 7.54, 10.66], [6.2, 5.84, 0.37], [4.03, 8.38, 4.01], [6.89, 9.29, 8.31], [3.02, 1.79, 1.43], [8.46, 8.22, 2.8]]}}, "density": {"method": "The volume that VASP's r²SCAN+rVV10 gave after the learned potential's quench.", "known_error": "It was 4% from the measured density (root mean square) in 45 oxide glasses and dense films.", "g_per_cm3": 3.46}, "thermal_conductivity": {"method": "Calculated by the harmonic theory of Allen and Feldman, in r²SCAN+rVV10 without spin, by our plane-wave PAW DFT code. That relaxed the cell's atoms again at its volume, to 0.003 eV/Å, and found its force constants by perturbation theory, at 500 eV and Γ. They were interpolated to 4×4×4 wavevectors, with the long-ranged forces of the Born charges. A mode's diffusivity sums its couplings to the others by the heat flux, and we gave that sum's delta function a Gaussian's standard deviation of 1.6 meV, which is four spacings of the lower half of the modes. The modes have Bose–Einstein statistics, and the structure is frozen at every temperature. Anharmonicity, the long free paths of sound waves, any electrons' heat and a film's interfaces are left out.", "known_error": "It usually reads low, and it failed its check on films. For about 55 bulk oxide glasses at room temperature, it gave a median 0.8 of the measured value, and 0.65 to 1.1 for eight in ten. About a quarter of those were measured as diffusivities, which we multiplied by our own heat capacities. For 19 oxide and nitride films the median was 0.8 too, but that range was 0.5 to 1.6, and it predicted the changes between one laboratory's films no better than assuming none. In–Zn and In–Ga–Zn oxides read 0.45 to 0.75, and no oxide of Hf or Zr could be checked. Other temperatures are nearly unchecked, and the cold values can be much lower still, as Si₃N₄'s was at 100 K.", "at_300_k_w_per_m_k": 0.698, "along_x_y_and_z_at_300_k_w_per_m_k": [0.575, 0.771, 0.747], "by_temperature_w_per_m_k": {"100 K": 0.369, "150 K": 0.498, "200 K": 0.587, "250 K": 0.65, "300 K": 0.698, "400 K": 0.762, "500 K": 0.803, "600 K": 0.829}}, "dielectric_response": {"method": "Perturbation theory in r²SCAN+rVV10 by our DFT code, on a shifted 2×2×2 mesh, with the ions' part from the harmonic modes at Γ. One soft mode can dominate that part in a cell.", "known_error": "These weren't themselves checked against measurements. In 356 oxide cells both constants were a median 2% above those of a method in VASP, whose static constant erred by about 25% against measured oxides. That one was 1.6 to 1.8 times too high for five of nine films with much La or Zr, and only 0.4 to 0.6 of the four highest measured constants, those of Nb₂O₅, SrTa₂O₆, LaLuO₃ and a bismuth borate.", "electronic_dielectric_constant": 3.59, "static_dielectric_constant": 9.9, "mean_born_charges_e": {"B": 1.91, "N": -2.28, "O": -2.04, "Si": 3.17, "Y": 3.7}}, "notes_on_the_results": {"caution": ["In this cell, as last relaxed in r²SCAN+rVV10 by our DFT code, boron has only two neighbours within 2 Å at 3 of 16 sites. The learned potential's fast quench often leaves such atoms, which a real glass needn't have. In r²SCAN+rVV10, cells with them typically have a harmonic mode at 1,800 to 2,100 cm⁻¹, which cells without them lack."]}, "run_times": ["r²SCAN+rVV10 relaxation, perturbation theory with a field and Allen–Feldman sums in our DFT code (100 atoms): 419 s on 16 vCPUs (AMD EPYC)."]}